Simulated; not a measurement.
{"formula": "Ga2VBr8", "space_group": "C2/m", "property": "Bader charges", "method": {"name": "r²SCAN+U+rVV10 (U = 1 eV on V), with Bader's analysis of the density", "program": "our DFT code", "known_error": "In our tests on over 100 crystals, our DFT code's and VASP's mean charges of an element differed by 0.01 e in the median, and by about 0.3 e at most, in perchlorates, where our DFT code's match a calculation with all the electrons."}, "notes": ["A Bader charge is not an oxidation state: in a salt it's usually smaller, and in an alloy it also counts how the atoms share the space.", "Our own script averages the atoms' charges, and gives any maximum of the density on a bond between two like atoms of a non-metal or metalloid to those atoms.", "The remaining notes are on the crystal's structure and ground state.", "In our tests on five chlorides and bromides, the gap in r²SCAN with a U was up to 1.5 eV too narrow.", "r²SCAN+U+rVV10 can choose the wrong magnetic order, or give one to a crystal that really has none."], "caution": "The crystal's structure or ground state is in some doubt; see the notes after the results.", "structure": {"cell": {"a": 13.264, "b": 7.996, "c": 6.276, "beta": 93.39}, "sites": [["Ga", "4i", 0.1759, 0, 0.6195], ["V", "2a", 0, 0, 0], ["Br", "4i", 0.1725, 0, 0.2434], ["Br", "4i", 0.3425, 0, 0.7354], ["Br", "8j", 0.0837, 0.226, 0.7578]], "relaxed_in": "r²SCAN+U+rVV10 (U = 1 eV on V)", "starting_structure": "a calculated one from the Open Quantum Materials Database"}, "values": {"mean_charges_e": {"Ga": 1.39, "V": 1.36, "Br": -0.52}, "mean_basin_volumes_Å3": {"Ga": 12.6, "V": 12.3, "Br": 36.6}}, "ground_state": {"method": "r²SCAN+U+rVV10", "program": "our DFT code", "energy_above_hull_meV_per_atom": 0, "magnetic_order": "antiferromagnetic"}, "notes_on_the_results": {"notes": ["The remaining notes are on the crystal's structure and ground state.", "The crystal's relaxation moved far from the starting structure."]}, "run_times": {"this_property": ["Our DFT code, r²SCAN+U+rVV10 single point with Bader charges (22 atoms, 72 k-points, spin-polarised): 32 s on 16 vCPUs (AMD EPYC)."]}}